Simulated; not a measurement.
{"formula": "AgBi3O6", "space_group": "P2/m", "property": "relaxed structure and formation energy", "method": {"name": "r²SCAN", "program": "dft", "known_error": "On oxides and halides in our tests, it missed measured formation enthalpies by 0.07 eV per atom and volumes by 1% on average. Its competing phases and elements may have used any of our builds. Put on one zero, their energies agreed within 0.13 meV per atom in nine of ten, but about one magnetic run in fifty ended in another state."}, "notes": ["The values with spin–orbit coupling rest on a further run, with no atom moved. All the others leave it out. In our tests on four compounds of Pb, formation energies lay 0.12 eV per atom below measured enthalpies on average without the coupling, and 0.03 below with it.", "The hull is built from a list of measured and predicted phases of these elements, in the same method. Most of those were relaxed by a learned potential and then loosely by DFT, which in a few left the potential's cell as it was.", "In our tests the cohesive energies of 22 transition metals missed by 0.4 eV per atom on average, and a compound carries its elements' errors in proportion.", "Without spin–orbit coupling, which lowers free atoms of Tl, Pb, Bi and Po, the cohesive energy is too high.", "A label such as Bi1 counts that element's sites, in the structure's order.", "The formation energy is relative to fcc Ag, rhombohedral Bi and O₂ molecules.", "r²SCAN puts Cu's and Ag's filled d levels too high, so such a compound's gap is typically 0.8 to 1.5 eV too narrow, and can close."], "values": {"formation_energy_eV_per_atom": -0.967, "energy_above_hull_meV_per_atom": 49, "cohesive_energy_eV_per_atom": 3.64, "band_gap_eV": 0.79, "gap_is_direct": false, "least_direct_gap_eV": 0.88, "density_g_per_cm3": 9.01, "volume_Å3_per_atom": 15.31, "magnetic_order": "none", "formation_energy_with_spin_orbit_eV_per_atom": -0.825, "band_gap_with_spin_orbit_eV": 0.79, "least_direct_gap_with_spin_orbit_eV": 0.86, "dimensions_of_bonding": 3, "is_polar": false, "nearest_neighbours_Å": {"Ag–O": 2.0, "Bi–O": 2.23}, "neighbours": {"Ag": "4 O at 2.00 Å [AgO₄ square]", "Bi1": "8 O (4 at 2.49 and 4 at 2.50 Å) [BiO₈ cube]", "Bi2": "6 O (2 at 2.23, 2 at 2.31 and 2 at 2.64 Å)", "O1": "4 Bi (2 at 2.23 and 2 at 2.49 Å)", "O2": "1 Ag at 2.00 Å and 3 Bi (1 at 2.31, 1 at 2.50 and 1 at 2.64 Å)"}, "shortest_distances_of_other_pairs_Å": {"Ag–Bi": 3.48, "Bi–Bi": 3.59, "Ag–Ag": 3.95}, "lowest_mixture_of_other_formulas": [{"formula": "Bi4O7", "space_group": "P-1", "share_of_atoms": 0.733, "formation_energy_eV_per_atom": -1.197, "structure_is_from": "the Materials Project"}, {"formula": "Ag2BiO3", "space_group": "Pnn2", "share_of_atoms": 0.2, "formation_energy_eV_per_atom": -0.641, "structure_is_from": "the Materials Project"}, {"formula": "AgO", "space_group": "P2_1/c", "share_of_atoms": 0.067, "formation_energy_eV_per_atom": -0.156, "structure_is_from": "the Materials Project"}], "energy_above_that_mixture_meV_per_atom": 49}, "structure": {"cell": {"a": 3.955, "b": 5.677, "c": 6.953, "beta": 101.26}, "sites": [["Ag", "1a", 0, 0, 0], ["Bi", "1c", 0, 0, 0.5], ["Bi", "2n", 0.3827, 0.5, 0.2371], ["O", "2l", 0.5, 0.2672, 0.5], ["O", "4o", 0.0799, 0.243, 0.8051]], "relaxed_in": "r²SCAN", "before_relaxation": {"source": "a calculated one, made by putting other elements into a structure from the Materials Project or the Crystallography Open Database and relaxing it with the learned potential PET-OMat", "space_group": "P-1", "cell": {"a": 3.834, "b": 5.757, "c": 7.269, "alpha": 90.35, "beta": 102.84, "gamma": 91.43}, "sites": [["Ag", "1a", 0, 0, 0], ["Bi", "1b", 0, 0, 0.5], ["Bi", "2i", 0.3796, 0.4839, 0.2351], ["O", "2i", 0.097, 0.7914, 0.7931], ["O", "2i", 0.1198, 0.2867, 0.8597], ["O", "2i", 0.4801, 0.7367, 0.4818]]}}, "notes_on_the_results": {"notes": ["DFT reaches this structure both by itself and after a learned potential has taken the relaxation's first steps. No distortion of lower symmetry was looked for, except any that an order of spins or orbitals brings, so the crystal may be unstable against one.", "The crystal's relaxation began in space group P-1 with 10 atoms in the primitive cell, and ended within 0.03 Å of the higher symmetry of space group P2/m.", "Through its 4 O, Ag shares edges with 2 Bi, and corners with 8 Bi. Through its 8 O, Bi1 shares edges with 2 Ag and 10 Bi. Through its 6 O, Bi2 shares edges with 7 Bi, and corners with 4 Ag.", "Another structure of this formula, one from Alexandria in space group P2_1/c, lies 11 meV per atom below the crystal. That structure has a formation energy of −0.977 eV per atom and 14.8 Å³ per atom, and is listed with 20 atoms in its primitive cell. On its own mesh of k-points, that structure's gap is 1.3 eV in r²SCAN.", "No lower state came from starting with parallel or opposed spins.", "The band gap is indirect, from the zone-boundary point k = (0.5, 0, −0.5) to the zone-boundary point k = (0.5, 0.5, 0). The least direct gap lies at the zone-boundary point k = (0.5, 0.5, 0). Here k is in the reciprocal axes of the conventional cell.", "Spin–orbit coupling changes the gap by at most a third, and on average narrows the direct gaps by under a third of the least one, so the bands are taken not to be inverted by it."]}, "run_times": {"relaxation_and_ground_state": ["The learned potential PET-MAD, first guess at the structure, which DFT may not use (10 atoms): 12 s on 4 vCPUs (AMD EPYC).", "r²SCAN single point, 8 runs: from 5 s (10 atoms, 84 k-points) to 24 s (20 atoms, 45 k-points, spin-polarised, light settings) on 4 vCPUs (Intel Xeon), summing to 1.7 min.", "r²SCAN single point (10 atoms, 320 k-points): 29 s on 16 vCPUs (Intel Xeon).", "r²SCAN relaxation, 2 runs (10 atoms): 8 s (60 k-points, 7 steps) and 15 s (128 k-points, 9 steps) on 16 vCPUs.", "r²SCAN single point with band energies, 2 runs (10 atoms, 144 k-points): 6 s (bands at 27 k-points) and 18 s (bands at 258 k-points) on 4 vCPUs (AMD EPYC 9R45).", "r²SCAN+SOC single point with band energies, 2 runs (10 atoms, 84 k-points): 22 s (bands at 15 k-points) and 22 s (with a search for the band edges over many further k-points) on 4 vCPUs.", "Together these used 26 vCPU-minutes."]}}